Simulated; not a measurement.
{"kind": "the pinning of a ferroelectric domain wall by a point defect", "material": "HfO₂", "phase": "the polar orthorhombic phase (Pca2₁), with its long axis a, its polar and spacer layers of oxygen stacked along b, and its polar axis c. Its non-polar parent is taken as the cubic fluorite", "condition": "on its own relaxed lattice", "wall": "180° wall on (010), with the tetragonal pattern reversed and the polar layers in register, which is locally Pbca", "domains": "B is A under the operation (a,b,−c) about a cation's site of the cubic fluorite. The tetragonal pattern is the oxygen columns' alternating shift along a.", "route": "As the wall moves, each oxygen stays within its own tetrahedron of cations. A layer at the wall can shear into the monoclinic phase, which may be lower, and isn't counted as a form of this wall.", "defect": "Al in place of Hf paired with a vacancy of O, with a charge of +1", "site": "at (0, 0, 0) and (0.25, −0.25, 0.25) of the non-polar parent's cell. The oxygen's site has 3 cation neighbours in A and 3 in B", "method": "Plane-wave PAW DFT at 0 K, with no applied field and no zero-point energy, in our DFT code, whose builds are named with the runs below. The main method is r²SCAN+rVV10, on whose forces the structures were relaxed. The periodic cell has 168 sites and two walls, and is 35 Å long. Its vectors are held at the clean cell's, midway through a step. The defect repeats every 7.3 Å along the wall, one to 53 Å², and every energy is for that area. A uniform background balances its charge, with no correction. Its images make a charged sheet, whose field can attract a wall that is more polarisable than a domain. One wall was put at 4 places, 5.0 Å apart. At each, the defect began on its own site, wherever the switching had carried that, and its diffusion wasn't searched. Deep in a domain the defect lies 11.9 Å or more from either wall. Each time DFT relaxed it, the learned potential PET-MAD then relaxed 11 shaken copies, and DFT tried the lowest other forms that it found, and those from the wall's other places, if any. PET-MAD also relaxed up to 25 starts each time with one nearby oxygen moved by about 1 Å. DFT tried up to three low forms from those, and any like forms from the other places, short of a hop, which lowered none of the structures. Switching carries one part of the defect along, and a wall that leaves it behind wasn't calculated. A wall's stated distance leaves out any slide or lean of under a fifth of a step. At its lowest place, the host's moves and any empty site count from a clean cell whose wall lies only about there, which can shift them by 0.1 Å or more. A climbing elastic band joins each place to the next. It began on the clean wall's path, and on another too where PET-MAD found a lower one from other orders of the moving rows. The values in r²SCAN, PBEsol, LDA and HSE06 are single points on the main method's structures, stretched to each one's own lattice, which tend to agree better than separate relaxations would. Our DFT code's energies are on a shifted 2×2×1 k-mesh, at a cutoff of 540 eV (510 in HSE06). Its search for lower electronic states was on for each of those points, which were closed shells, without spin.", "numerical_checks": "For 55 cases in AlN, GaN and ZnO, a cell of 1.5 or 2 times the area, with longer columns, changed 54 bindings by 0.012 eV on average (7% of their mean size, and 0.15 eV at most, though some under 0.04 eV rose by half or more), and one by 0.22 eV, or 46% (GaN's N vacancy with a charge of +3, which took another form in the wider cell). But the barrier through the defect, less the clean wall's, fell in 46 of the 47 that have one, on average by about 100% of its mean size, and in nine enough to change its sign. For three defects in PbTiO₃, at 2.25 times the area, those two changes were 27% and 87%. For six at HfO₂'s Pbca wall, at twice the area, they were 7% and 104%, and for a charged vacancy the second changed sign. At another of HfO₂'s (010) walls three bindings fell by 8 to 38%, most for a charged vacancy that had held the wall partway through a step. So barriers, and such bindings, hold only for the cell that is named. Other walls of fluorites, and the niobates, hadn't been compared so. In 16 cases VASP's bindings on the same structures differed by 4% on average. Three times as many shaken copies changed none of 15 defects in AlN, HfO₂ and PbTiO₃ by over 1 meV, but shakes can miss a lower form altogether. Only fluorites can have had such starts, and the method says if they did. ", "series": ["The 180° wall on (010), with the tetragonal pattern reversed and the polar layers in register, which is locally Pbca, moving so that each oxygen stays within its own tetrahedron of cations, in HfO₂, on its own relaxed lattice, with a defect at (0, 0, 0) and (0.25, −0.25, 0.25) of the non-polar parent's cell, in a supercell of 168 sites, changing the defect", "The 180° wall on (010), with the tetragonal pattern reversed and the polar layers in register, which is locally Pbca, moving so that each oxygen stays within its own tetrahedron of cations, with Al in place of a cation paired with a vacancy of O, with a charge of +1, at (0, 0, 0) and (0.25, −0.25, 0.25) of the non-polar parent's cell, in a supercell of 168 sites, changing the crystal"], "lab_check": "No measured wall energy, barrier or binding energy was found for HfO₂ or ZrO₂, so these values are unchecked. Of the first twelve 180° walls calculated in Hf₀.₅Zr₀.₅O₂, the main method's lowest is the one that is locally Pbca, which is the one that has been imaged (PMC8814215). That is a weak test, since earlier calculations agree. A preprint's line scans find more La at two of HfO₂'s walls than in the domains (arXiv:2603.15041), and our mark, set beforehand, was that La paired with a vacancy binds by over 0.05 eV at more than half of the walls. It does so at four of the six that were calculated, one of them by only 0.07 eV, and the other two give no binding, since the vacancy hops. That too is weak, as it tests only a sign, and our rule for telling a hop was settled after those runs.", "frame": "The wall lies in the xy plane, with the domain A above it and B below, and a step moves it upwards, so that B grows. From the non-polar parent, A's cations are shifted against its anions towards +x, and B's towards −x, and at a 90° wall both towards +z as well. A row is a line of atoms along x.", "meanings": "The binding energy is how far the lowest of the wall's places lies below the defect deep in the domain that it prefers. It's about zero or negative for a defect that repels the wall. It's counted from the named site, and another may be far lower even in a domain. The highest climb is the largest rise from any place to a later one as the wall passes, where steps beyond those calculated are taken to have the clean barrier.", "binding_energy_eV": {"r²SCAN+rVV10": -0.003, "r²SCAN": -0.003, "PBEsol": -0.003, "LDA": -0.002, "HSE06": -0.004}, "energy_deep_in_B_less_that_deep_in_A_eV": {"r²SCAN+rVV10": 0.33, "r²SCAN": 0.342, "PBEsol": 0.272, "LDA": 0.266, "HSE06": 0.345}, "clean_wall's_barrier_eV": {"r²SCAN+rVV10": 2.124, "r²SCAN": 2.063, "PBEsol": 1.937, "LDA": 1.975, "HSE06": 1.934}, "barrier_of_the_step_through_the_defect_upwards_and_downwards_eV": {"r²SCAN+rVV10": [1.393, 1.196], "r²SCAN": [1.374, 1.213], "PBEsol": [1.269, 1.085], "LDA": [1.299, 1.064], "HSE06": [1.301, 1.16]}, "highest_climb_to_pass_the_defect_upwards_and_downwards_eV": {"r²SCAN+rVV10": [2.454, 2.124], "r²SCAN": [2.405, 2.063], "PBEsol": [2.208, 1.937], "LDA": [2.241, 1.975], "HSE06": [2.279, 1.934]}, "agreement": "Every method puts the defect's binding energy to the wall within 0.02 of zero. The methods agree on the sign of the barrier of the step through the defect, as the mean of its two directions, less the clean wall's, and span 15% of the largest value. The methods agree on the sign of the highest climb to pass the defect, in the harder direction, less the clean wall's barrier, and span 23% of the largest value.", "as_the_wall_passes": {"states": ["defect deep in A", "wall 8.2 Å below the pair's middle", "top of band 1", "wall 3.1 Å below the pair's middle", "top of band 2", "wall 1.9 Å above the pair's middle", "top of band 3", "wall 6.9 Å above the pair's middle", "defect deep in B"], "energies_eV": {"r²SCAN+rVV10": [0.0, 0.003, 2.143, 0.063, 1.455, 0.259, 2.04, 0.341, 0.33], "r²SCAN": [0.0, 0.003, 2.06, 0.061, 1.434, 0.222, 1.992, 0.355, 0.342], "PBEsol": [0.0, 0.003, 1.94, 0.047, 1.317, 0.231, 1.875, 0.281, 0.272], "LDA": [0.0, 0.002, 2.011, 0.046, 1.345, 0.281, 1.929, 0.272, 0.266], "HSE06": [0.0, 0.004, 1.946, 0.061, 1.363, 0.202, 1.869, 0.359, 0.345]}}, "in_r²SCAN+rVV10": {"clean_wall_energy_mJ_per_m2": -39, "single_domain": {"lattice_Å": {"a": 5.231, "b": 5.018, "c": 5.043}, "change_of_polarisation_as_the_wall_passes_by_Berry_phases_µC_per_cm2": 108.0}, "deep_in_A": {"Al in place of Hf": {"distances_to_the_nearest_counter_ions_Å": [1.83, 1.84, 1.88, 1.89, 2.32, 2.37, 3.01, 3.44], "Bader_charge": 2.59}, "a vacancy of O": {"distances_of_the_nearest_counter_ions_from_the_empty_site_Å": [2.24, 2.29, 2.33, 3.18]}, "from_the_first_part_to_the_second_Å": [0.77, 1.98, -0.96], "furthest_move_of_a_host_atom": "O, by 0.59 Å"}, "deep_in_B": {"Al in place of Hf": {"distances_to_the_nearest_counter_ions_Å": [1.91, 1.92, 1.97, 2.03, 2.06, 2.06, 3.31, 3.34], "Bader_charge": 2.59}, "a vacancy of O": {"distances_of_the_nearest_counter_ions_from_the_empty_site_Å": [2.27, 2.33, 2.39, 3.15]}, "from_the_first_part_to_the_second_Å": [2.03, 0.55, -1.13], "furthest_move_of_a_host_atom": "O, by 0.37 Å"}, "at_the_lowest_of_the_wall's_places": {"Al in place of Hf": {"distances_to_the_nearest_counter_ions_Å": [1.83, 1.84, 1.88, 1.89, 2.31, 2.38, 3.01, 3.44], "Bader_charge": 2.59}, "a vacancy of O": {"distances_of_the_nearest_counter_ions_from_the_empty_site_Å": [2.23, 2.3, 2.33, 3.2]}, "from_the_first_part_to_the_second_Å": [0.76, 1.98, -0.96], "furthest_move_of_a_host_atom": "O, by 0.59 Å"}}, "from_the_last_filled_level_to_the_first_empty_one_on_the_k-mesh_deep_in_A_deep_in_B_and_at_the_lowest_place_eV": {"about": "The charged sheet bends the bands across this cell, which can narrow these by 1 eV or more, and in a squat cell its images can widen them. So they're neither the crystal's gap nor a lone defect's level.", "r²SCAN+rVV10": [4.08, 4.09, 4.07], "HSE06": [5.15, 5.18, 5.14], "with_the_walls_and_no_defect": {"r²SCAN+rVV10": 5.1, "HSE06": 6.25}}, "structure_in_r²SCAN+rVV10": {"about": "The atoms within 3.9 Å of the first-named part of the defect at the lowest of the wall's places, in Å from it.", "atoms": ["Al 0.000 0.000 0.000", "O 0.823 -0.652 -1.501", "O -1.096 -1.152 0.934", "O 1.239 1.141 0.829", "O -1.377 0.803 -1.015", "O 1.390 -1.510 1.057", "O -1.232 1.429 1.458", "O -1.705 -1.865 -1.632", "Hf -2.409 -0.134 2.379", "Hf 0.109 -2.440 2.383", "Hf -2.397 2.434 0.052", "Hf 2.521 -0.140 2.307", "O 0.751 -0.635 3.296", "Hf -2.413 -0.082 -2.598", "Hf 0.083 -2.395 -2.616", "Hf -2.320 -2.707 0.094", "Hf 2.545 -0.104 -2.591", "O 3.393 0.814 -1.014", "Hf 0.024 2.819 2.355", "O 0.939 -3.424 -1.058", "Hf 2.723 2.524 0.094", "Hf 2.646 -2.797 0.052"]}, "run_times": ["r²SCAN+rVV10 relaxation of the unit cell in our DFT code, with starts or steps proposed by the learned potential PET-MAD, and its Berry phases (12 atoms): 73 s on 8 vCPUs (AMD EPYC).", "r²SCAN+rVV10 relaxations and elastic bands of a clean wall in our DFT code, with starts or steps proposed by the learned potential PET-MAD and a rough term for long-range fields (84 atoms): 2,185 s on 16 vCPUs (AMD EPYC).", "r²SCAN+rVV10 single points in our DFT code, with a search for lower electronic states, 3 runs (84 to 168 atoms): 265 to 3,107 s each on 16 vCPUs (AMD EPYC, Intel Xeon).", "r²SCAN+rVV10 relaxations and elastic bands of the clean wall in the defect's cell, in our DFT code, with starts or steps proposed by the learned potential PET-MAD (168 atoms): 2,914 s on 16 vCPUs (AMD EPYC).", "r²SCAN+rVV10 relaxations of the defect with the wall at one place, in our DFT code, with starts or steps proposed by the learned potential PET-MAD, 6 runs (167 atoms): 266 to 561 s each on 16 vCPUs (AMD EPYC, Intel Xeon, Intel Xeon 6975P-C).", "r²SCAN+rVV10 relaxations in our DFT code, where the defect's forms at the wall's places differed, from each other's (167 atoms): 568 s on 16 vCPUs (Intel Xeon 6975P-C).", "a search by the learned potential PET-MAD for forms of the defect with one anion moved far, and r²SCAN+rVV10 relaxations in our DFT code of any low ones, 6 runs (167 atoms): 222 to 565 s each on 16 vCPUs (AMD EPYC, Intel Xeon).", "r²SCAN+rVV10 elastic bands of one step of the wall, in our DFT code, with starts or steps proposed by the learned potential PET-MAD, 3 runs (167 atoms): 3,600 to 6,339 s each on 16 vCPUs (AMD EPYC 9755, Intel Xeon).", "r²SCAN+rVV10 elastic band in our DFT code, repeated with more images, with starts or steps proposed by the learned potential PET-MAD (167 atoms): 1,652 s on 16 vCPUs (AMD EPYC).", "r²SCAN relaxation of the unit cell in our DFT code, with starts or steps proposed by the learned potential PET-MAD, and its Berry phases (12 atoms): 61 s on 8 vCPUs (AMD EPYC).", "r²SCAN single points in our DFT code, with a search for lower electronic states, 2 runs (167 to 168 atoms): 803 to 1,497 s each on 16 vCPUs (AMD EPYC, Intel Xeon).", "PBEsol relaxation of the unit cell in our DFT code, with starts or steps proposed by the learned potential PET-MAD, and its Berry phases (12 atoms): 63 s on 8 vCPUs (AMD EPYC).", "PBEsol single points in our DFT code, with a search for lower electronic states, 2 runs (167 to 168 atoms): 190 to 844 s each on 16 vCPUs (Intel Xeon).", "LDA relaxation of the unit cell in our DFT code, with starts or steps proposed by the learned potential PET-MAD, and its Berry phases (12 atoms): 55 s on 8 vCPUs (AMD EPYC).", "LDA single points in our DFT code, with a search for lower electronic states, 2 runs (167 to 168 atoms): 209 to 336 s each on 16 vCPUs (AMD EPYC).", "HSE06 relaxation of the unit cell in our DFT code, with starts or steps proposed by the learned potential PET-MAD (12 atoms): 63 s on 8 vCPUs (AMD EPYC).", "HSE06 single points in our DFT code, with a search for lower electronic states, 2 runs (167 to 168 atoms): 111 to 197 s each on one H100."]}